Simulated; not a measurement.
{"formula": "BaIrO3", "space_group": "C2/m", "property": "magnetic ordering temperature, exchange couplings and magnons", "method": {"name": "r²SCAN linear response, with a classical Monte Carlo", "program": "The DFT code and UppASD 6.0.2"}, "notes": ["These values belong to the calculated collinear order, which may well not be the real one, and another order would have others.", "The spins are turned slightly, with all the electrons free to relax, and the energy is mapped on E = −Σ J e·e over pairs of unit vectors, so a positive J favours parallel spins.", "The Curie–Weiss temperature is much rougher than an ordering temperature, and can have the wrong sign where couplings compete.", "A coupling's neighbours are the number of such pairs that an atom of its first site has, on average.", "An element's sites are numbered as they come in the structure.", "The values leave out spin–orbit coupling.", "The remaining notes are on the crystal's structure and ground state.", "A real form can lie above another if it is made at high pressure or temperature. DFT can also misrank two forms, as r²SCAN puts rutile above anatase, and hcp Co above bcc.", "Without a U, r²SCAN can turn an insulating oxide or halide with moments into a metal.", "r²SCAN can give a metal moments that are too large, or that the real one lacks, and can choose the wrong order."], "caution": "Some of these results are doubtful; see the notes after them.", "structure": {"cell": {"a": 10.083, "b": 5.759, "c": 14.894, "beta": 103.37}, "sites": [["Ba", "4i", 0.1339, 0, 0.426], ["Ba", "4i", 0.2708, 0, 0.7488], ["Ba", "4i", 0.3525, 0, 0.0765], ["Ir", "2a", 0, 0, 0], ["Ir", "2d", 0, 0.5, 0.5], ["Ir", "4i", 0.0366, 0, 0.174], ["Ir", "4i", 0.4222, 0, 0.3257], ["O", "4i", 0.1425, 0, 0.9239], ["O", "4i", 0.2146, 0, 0.27], ["O", "4i", 0.3855, 0, 0.596], ["O", "8j", 0.0471, 0.251, 0.7616], ["O", "8j", 0.1023, 0.232, 0.0935], ["O", "8j", 0.1137, 0.2601, 0.5836]], "relaxed_in": "r²SCAN", "starting_structure": "a measured one from the Crystallography Open Database"}, "values": {"neel_temperature_K": 53, "mean_field_temperature_K": 88, "curie_weiss_temperature_K": 62, "model_keeps_the_order": true, "magnon_bandwidth_meV": 51, "fastest_magnon_speed_km_per_s": null, "mean_spins_with_what_they_induce_μB": {"Ir3": 1.24}, "chief_couplings": [{"pair": "Ir3–Ir3", "distance_Å": 5.06, "neighbours": 1, "spins": "opposed", "J_meV": -7.38}, {"pair": "Ir3–Ir3", "distance_Å": 5.76, "neighbours": 2, "spins": "parallel", "J_meV": 5.36}, {"pair": "Ir3–Ir3", "distance_Å": 5.81, "neighbours": 4, "spins": "parallel", "J_meV": 1.99}, {"pair": "Ir3–Ir3", "distance_Å": 7.4, "neighbours": 2, "spins": "opposed", "J_meV": 0.3}, {"pair": "Ir3–Ir3", "distance_Å": 7.67, "neighbours": 2, "spins": "opposed", "J_meV": 1.66}, {"pair": "Ir3–Ir3", "distance_Å": 8.0, "neighbours": 2, "spins": "opposed", "J_meV": 0.51}, {"pair": "Ir3–Ir3", "distance_Å": 9.91, "neighbours": 1, "spins": "opposed", "J_meV": -0.69}]}, "measured": ["The measured Curie temperature is 175 K, for the onset of weak ferromagnetism, from magnetisation and resistivity, on a single crystal (Cao et al., arXiv:cond-mat/0311398, 2003)."], "ground_state": {"method": "r²SCAN", "program": "dft", "energy_above_hull_meV_per_atom": 11, "magnetic_order": "antiferromagnetic", "kind_of_order_is_decided_in_this_method": false}, "notes_on_the_results": {"notes": ["An oxide or a halide without a gap is often a false metal, whose couplings can be far from the real crystal's.", "In this calculation it is a metal. The moments on Ir4 (0.30 μB) and O4 (0.11 μB) count as induced, and not as spins. Induced moments are by Hirshfeld's partitioning.", "All of one atom's couplings add up to: Ir3 +22.7 meV. In such a sum each counts as positive where it favours this order. The model fades them out between 12 and 24 Å, and each sum is of the faded ones, though the chief couplings are given whole. In the model, parallel spins lie 3.4 meV per spin above this order, with the structure held.", "In the model this order is stable against every small turn, so no spiral, canting or other order lies lower.", "In one direction its order has next to no stiffness, since its layers or chains are hardly coupled or since couplings cancel, and a lone layer or chain of such spins never quite orders. So the Monte Carlo's figure is only an estimate: the temperature at which the order spreads across the finite sample that was simulated, or across one of its layers. Whether and where the real crystal orders would depend on its anisotropy and on quantum fluctuations, which are left out.", "The magnons are from linear spin-wave theory without anisotropy. The long waves' speed in the slowest direction couldn't be settled. The higher magnons would be broadened by the electrons' spin flips.", "The response is on a k-mesh of 243 points, with a smearing of 0.1 eV.", "A metal's distant couplings converge slowly. In our test on 142 metals of up to 16 atoms, by the force theorem, a k-mesh 1.5 times as fine, with the couplings faded out by 36 Å, changed the mean-field temperature by a median 1%. It changed those stiffnesses and magnon speeds that we would give as values by a median 3%, and one in ten by over 14%, and it reversed the order's stability against small turns in 9 of the metals.", "With all its spins parallel, the crystal lies 0.51 meV per spin above this order in r²SCAN, which is far less than in the model. The long magnons' speed rests on that energy, so the model's, 9.3 km/s, isn't given as a value.", "The remaining notes are on the crystal's structure and ground state.", "The crystal lies 11 meV per atom above another structure of this formula, one from our own calculations in space group Pnma.", "The magnetic order is undecided, since the lowest states are too close to rank with confidence."]}, "run_times": {"this_property": ["r²SCAN single point (30 atoms, 36 k-points, spin-polarised, light settings): 50 s on 16 vCPUs (AMD EPYC).", "r²SCAN single point with exchange couplings (30 atoms, 243 k-points, spin-polarised): 31 min on 60 vCPUs (Intel Xeon).", "UppASD, classical Heisenberg Monte Carlo temperature scan with the model's ground state and spin waves (2 spins and 275 couplings per cell, supercells of some thousands of spins): 4.0 min on 2 vCPUs (AMD EPYC).", "Together these used 31 vCPU-hours."]}}